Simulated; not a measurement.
{"subject": "A step of wet etching: the Si–O bond of Si(C₃H₇)(OH)₂–OSiH₃, attacked in water by HF, with 3 further water molecules", "context": "The cluster is a free molecule that stands for one site of a low-k film or a silane's monolayer, with no lattice to hold it. The etchant is met in dilute HF. Clusters and etchants are crossed systematically, so this needn't be a workable etch, and one step's rate isn't a film's etch rate.", "cluster_smiles": "CCC[Si:1](O)(O)[O:2][SiH3]", "etchant_smiles": "[FH:3]", "numbered_atoms": "1 is the centre, 2 leaves it, and 3 or an atom like it attacks. Protons on N, O, S and halogens are free to move, so the names are of the starting forms.", "total_charge": 0, "method": {"search": "A learned potential (OrbMol-v2), with a correction for the solvent that we fitted to DFT, searched at random for the complexes, intermediates and saddles, with protons passing directly or by way of the other molecules. It kept only paths on which the named etchant breaks the named bond, though a water may bind the centre too, and which leave the cluster's other bonds whole. So an attack by another of the molecules, on another bond or on a capping group may be faster. Most of that search ran on a quicker network that we taught to copy the potential, which then refined the lowest. All structures are closed shells, so no path by way of radicals, or of the solid's own electrons and holes, was searched.", "structures_and_vibrations": "B3LYP-D4 in PySCF, in a C-PCM continuum of water with SMD's radii (but at least 2 Å for metals), then converged the lowest candidates, followed each saddle downhill to both its ends by relaxations in short steps, and gave the vibrations, by differences of its forces. Its basis is def2-SVP on H to F, and def2-TZVP on heavier atoms without the main groups' f functions, with diffuse functions on N, chalcogens and halogens. Every structure, vibration and energy here is from DFT or beyond. ", "energies": "Final energies are single points by PySCF, in the def2-TZVPD basis with density fitting, in SMD's continuum of water at 25 °C, with SMD18's radii for Br and I and at least 2 Å for each metal. Elements past Kr have def2's scalar-relativistic core potentials, and there is no other relativity, no spin–orbit coupling and no counterpoise correction. The second continuum is C-PCM, with 1.2 times the van der Waals radii (1.32 Å for H, and at least 2.4 Å for metals) and no surface tensions. The values in a vacuum are on the same structures. There most ions with two or more negative charges don't bind their last electrons, which only the basis holds in. CCSD(T) is a composite estimate of its basis limit in a vacuum, with ωB97M-V's solvation energy added: Hartree–Fock in quadruple zeta, MP2's correlation extrapolated from triple and quadruple zeta (both by PySCF), and Psi4's DLPNO-CCSD(T) less its local MP2 in triple zeta, with its normal cut-offs, but for a tight one on pairs and looser ones on triples. The bases are jun-cc-pV(n+d)Z for H, B to F and Al to Cl, cc-pwCVnZ for the d block, and aug-cc-pwCVnZ less its highest diffuse shell for the heavier p block, with core potentials from Cu on. The d block's outer cores and the heavier p block's d shells are correlated, and other cores are frozen. On 14 small reactions of ours, the local approximation was 0.014 eV (0.6% of their mean size) from canonical CCSD(T) on average, and at most 0.04 eV (3%), and bound every complex a little too weakly.", "charges_and_bond_orders": "Charges, Wiberg's bond orders (both in intrinsic atomic orbitals) and frontier levels are ωB97M-V's in SMD. Atoms are numbered by their lines in that point's own structure, and angles are in degrees.", "free_energies": "A free energy adds to each method's energy the zero-point and thermal terms of a rigid rotor and harmonic oscillator, with Grimme's free-rotor entropy for soft modes, at 1 mol/L. Each state is the lowest arrangement that was found for it, with no symmetry number or entropy of conformers, so values are for one bond. Changes of conformer and of hydrogen bonds, the moves of protons away from an intermediate's centre or within the reactants' and products' complexes, and a metal's uptake of water are all taken to be fast.", "barriers_and_rates": "The barrier is the largest rise in free energy along the path, from the separate reactants, their complex, or any intermediate that is reached before that rise's top. B3LYP-D4, with estimated thermal terms, judges which minima off the path are so reached. But where such a minimum seemed deep enough to raise the barrier, and its way in lay within about 30 kJ/mol of that top, ωB97M-V at 25 °C settles it for all methods. Every method's barrier is along the path that is lowest by ωB97M-V, which needn't be its own lowest. Rates are Eyring's, with no tunnelling or recrossing. The continuum is that of pure water at 25 °C at every temperature, which is a rough stand-in for a hot or concentrated bath, and its own entropy is counted in the energy. Bringing molecules together costs a gas's entropy here, so a barrier from the separate reactants probably grows too fast with temperature, by roughly 15 kJ/mol in 100 K, and these rates give no reliable activation energy."}, "known_errors": "These calculations missed their check against measurements, in every method. On 31 measured rates of molecules in water, ωB97M-V's barriers are 13 kJ/mol (17%) off on average, which is over a hundredfold in rate. It orders 49 of 53 clearly different pairs of molecules' rates rightly, but its differences are about as far off as the measured ones are large. Against 19 etch rates of Si, Ge and their compounds, each taken as one site's barrier, it's 27 kJ/mol (30%) off, and orders only 16 of 21 clear pairs rightly, so it doesn't predict selectivities. Its 22 activation energies are 30 kJ/mol (51%) too low on average. No molecule tested an oxidation, fluoride's attack on Si, or any bond of Si or Ge but Si–O, and nothing tested HfO₂, ZrO₂, a low-k film or any III–V compound but AlN. For Si–O bonds, ωB97M-V's barriers are 13 kJ/mol (19%) too high on average for four methylsiloxanes with H₃O⁺ and OH⁻, but 30 (30%) too low against six etch rates of silica. In our own tests, three new searches in place of the one, with an earlier and less thorough way of following them up, moved 102 barriers by 4 kJ/mol (6%) on average, 13 of them by over 10, and by at most 26. Converging and vibrating the structures again in a triple-zeta basis on every atom moved 21 smaller cases' barriers by 1.2 kJ/mol (1.4%) on average, and by at most 4. The forces leave out the grid's response. Adding it, on a finer grid, moved 34 structures' free energies by 0.3 kJ/mol on average (0.4% of a typical barrier), and by at most 3.", "separate_reactants": {"about": "The zero of every level is the cluster alone at 1 mol/L, and the etchant together with its waters at 1 mol/L, each in the continuum.", "cluster": {"centre": "Si4", "centre's_charge": 1.85, "centre's_neighbours": [{"atoms": "Si4–O7", "group": "O(Si), which leaves", "length_ang": 1.634, "bond_order": 0.72, "charge": -1.02, "hydrogen_bonds_accepted": 0}, {"atoms": "Si4–C3", "group": "CH₂(C)", "length_ang": 1.847, "bond_order": 0.78, "charge": -0.75, "angle_from_the_leaving_atom": 112}, {"atoms": "Si4–O5", "group": "OH", "length_ang": 1.654, "bond_order": 0.74, "charge": -0.92, "hydrogen_bonds_accepted": 0, "angle_from_the_leaving_atom": 104}, {"atoms": "Si4–O6", "group": "OH", "length_ang": 1.647, "bond_order": 0.76, "charge": -0.91, "hydrogen_bonds_accepted": 0, "angle_from_the_leaving_atom": 109}], "highest_filled_eV": -10.518, "lowest_empty_eV": 0.774}, "etchant_with_its_waters": {"molecules": "HF + 3 H₂O", "highest_filled_eV": -11.694}}, "mechanism": "associative: the centre takes a new group, and the bond breaks afterwards", "lowest_path_found": [{"point": "the reactants' complex", "molecules": "Si₂C₃H₁₂O₃ + HF + 3 H₂O", "free_energy_at_25_C_kJ_per_mol": {"ωB97M-V": 20.1, "PBE0-D3(BJ)": 15.1, "r²SCAN-D4": 11.7, "LC-ωPBE-D3(BJ)": 19.5, "ωB97M-V in C-PCM": 24.1}, "energy_without_thermal_terms_by_ωB97M-V_kJ_per_mol": -35.1, "centre": "Si4", "centre's_charge": 1.81, "centre's_neighbours": [{"atoms": "Si4–O7", "group": "O(Si), which leaves", "length_ang": 1.64, "bond_order": 0.71, "charge": -1.02, "hydrogen_bonds_accepted": 0}, {"atoms": "Si4–C3", "group": "CH₂(C)", "length_ang": 1.852, "bond_order": 0.79, "charge": -0.74, "angle_from_the_leaving_atom": 109}, {"atoms": "Si4–O5", "group": "OH", "length_ang": 1.654, "bond_order": 0.74, "charge": -0.9, "hydrogen_bonds_accepted": 1, "angle_from_the_leaving_atom": 105}, {"atoms": "Si4–O6", "group": "OH", "length_ang": 1.644, "bond_order": 0.77, "charge": -0.93, "hydrogen_bonds_accepted": 0, "angle_from_the_leaving_atom": 111}], "imaginary_modes_counted_as_real_per_cm": ["16i"]}, {"point": "saddle 1", "what": "Between the two ends of its descents, Si4–F9 forms and H25 moves from F9 to O10.", "unstable_mode_per_cm": "154i", "that_mode_mostly_changes": ["Si4–F9", "F9–H25"], "free_energy_at_25_C_kJ_per_mol": {"ωB97M-V": 64.6, "PBE0-D3(BJ)": 67.2, "r²SCAN-D4": 59.5, "LC-ωPBE-D3(BJ)": 68.7, "ωB97M-V in C-PCM": 74.1}, "energy_without_thermal_terms_by_ωB97M-V_kJ_per_mol": 1.1, "centre": "Si4", "centre's_charge": 1.81, "centre's_neighbours": [{"atoms": "Si4–O7", "group": "O(Si), which leaves", "length_ang": 1.704, "bond_order": 0.61, "charge": -1.04, "hydrogen_bonds_accepted": 0}, {"atoms": "Si4–C3", "group": "CH₂(C)", "length_ang": 1.867, "bond_order": 0.76, "charge": -0.72, "angle_from_the_leaving_atom": 100}, {"atoms": "Si4–O5", "group": "OH", "length_ang": 1.684, "bond_order": 0.69, "charge": -0.87, "hydrogen_bonds_accepted": 1, "angle_from_the_leaving_atom": 95}, {"atoms": "Si4–O6", "group": "OH", "length_ang": 1.666, "bond_order": 0.74, "charge": -0.91, "hydrogen_bonds_accepted": 0, "angle_from_the_leaving_atom": 96}, {"atoms": "Si4–F9", "group": "F", "length_ang": 2.14, "bond_order": 0.23, "charge": -0.63, "hydrogen_bonds_accepted": 1, "angle_from_the_leaving_atom": 173}], "other_changing_bonds": [{"atoms": "F9–H25", "length_ang": 1.318, "bond_order": 0.26}, {"atoms": "O10–H25", "length_ang": 1.077, "bond_order": 0.57}], "other_imaginary_modes_counted_as_real_per_cm": ["49i"]}, {"point": "intermediate 1", "what": "an adduct", "molecules": "Si₂C₃H₁₂O₃F⁻ + H₃O⁺ + 2 H₂O", "free_energy_at_25_C_kJ_per_mol": {"ωB97M-V": 58.7, "PBE0-D3(BJ)": 60.7, "r²SCAN-D4": 54.1, "LC-ωPBE-D3(BJ)": 60.9, "ωB97M-V in C-PCM": 66.5}, "energy_without_thermal_terms_by_ωB97M-V_kJ_per_mol": -8.2, "centre": "Si4", "centre's_charge": 1.8, "centre's_neighbours": [{"atoms": "Si4–O7", "group": "O(Si), which leaves", "length_ang": 1.823, "bond_order": 0.46, "charge": -0.98, "hydrogen_bonds_accepted": 1}, {"atoms": "Si4–C3", "group": "CH₂(C)", "length_ang": 1.886, "bond_order": 0.75, "charge": -0.73, "angle_from_the_leaving_atom": 93}, {"atoms": "Si4–O5", "group": "OH", "length_ang": 1.705, "bond_order": 0.67, "charge": -0.87, "hydrogen_bonds_accepted": 1, "angle_from_the_leaving_atom": 88}, {"atoms": "Si4–O6", "group": "OH", "length_ang": 1.686, "bond_order": 0.7, "charge": -0.9, "hydrogen_bonds_accepted": 0, "angle_from_the_leaving_atom": 87}, {"atoms": "Si4–F9", "group": "F", "length_ang": 1.768, "bond_order": 0.46, "charge": -0.67, "hydrogen_bonds_accepted": 0, "angle_from_the_leaving_atom": 174}], "imaginary_modes_counted_as_real_per_cm": ["8i"]}, {"point": "saddle 2", "what": "Between the two ends of its descents, H25 moves from O11 to O7.", "unstable_mode_per_cm": "538i", "that_mode_mostly_changes": ["O7–H25", "O11–H25"], "free_energy_at_25_C_kJ_per_mol": {"ωB97M-V": 50.5, "PBE0-D3(BJ)": 52.6, "r²SCAN-D4": 45.9, "LC-ωPBE-D3(BJ)": 52.4, "ωB97M-V in C-PCM": 54.6}, "energy_without_thermal_terms_by_ωB97M-V_kJ_per_mol": -7.7, "note": "By ωB97M-V, with the thermal terms, it lies under a neighbouring minimum, and so is no barrier from that side.", "centre": "Si4", "centre's_charge": 1.81, "centre's_neighbours": [{"atoms": "Si4–O7", "group": "O(Si), which leaves", "length_ang": 1.883, "bond_order": 0.41, "charge": -0.92, "hydrogen_bonds_accepted": 1}, {"atoms": "Si4–C3", "group": "CH₂(C)", "length_ang": 1.88, "bond_order": 0.76, "charge": -0.73, "angle_from_the_leaving_atom": 91}, {"atoms": "Si4–O5", "group": "OH", "length_ang": 1.695, "bond_order": 0.68, "charge": -0.87, "hydrogen_bonds_accepted": 1, "angle_from_the_leaving_atom": 87}, {"atoms": "Si4–O6", "group": "OH", "length_ang": 1.68, "bond_order": 0.7, "charge": -0.89, "hydrogen_bonds_accepted": 0, "angle_from_the_leaving_atom": 85}, {"atoms": "Si4–F9", "group": "F", "length_ang": 1.742, "bond_order": 0.48, "charge": -0.66, "hydrogen_bonds_accepted": 0, "angle_from_the_leaving_atom": 173}], "other_changing_bonds": [{"atoms": "O7–H25", "length_ang": 1.224, "bond_order": 0.4}, {"atoms": "O11–H25", "length_ang": 1.191, "bond_order": 0.44}], "other_imaginary_modes_counted_as_real_per_cm": ["40i"]}, {"point": "intermediate 2", "what": "an adduct", "molecules": "Si₂C₃H₁₃O₃F + 3 H₂O", "free_energy_at_25_C_kJ_per_mol": {"ωB97M-V": 45.3, "PBE0-D3(BJ)": 51.3, "r²SCAN-D4": 46.9, "LC-ωPBE-D3(BJ)": 49.7, "ωB97M-V in C-PCM": 44.3}, "energy_without_thermal_terms_by_ωB97M-V_kJ_per_mol": -19.7, "centre": "Si4", "centre's_charge": 1.83, "centre's_neighbours": [{"atoms": "Si4–O7", "group": "OH(Si), which leaves", "length_ang": 2.008, "bond_order": 0.31, "charge": -0.85, "hydrogen_bonds_accepted": 0}, {"atoms": "Si4–C3", "group": "CH₂(C)", "length_ang": 1.866, "bond_order": 0.77, "charge": -0.73, "angle_from_the_leaving_atom": 89}, {"atoms": "Si4–O5", "group": "OH", "length_ang": 1.679, "bond_order": 0.7, "charge": -0.87, "hydrogen_bonds_accepted": 1, "angle_from_the_leaving_atom": 84}, {"atoms": "Si4–O6", "group": "OH", "length_ang": 1.67, "bond_order": 0.71, "charge": -0.89, "hydrogen_bonds_accepted": 0, "angle_from_the_leaving_atom": 81}, {"atoms": "Si4–F9", "group": "F", "length_ang": 1.705, "bond_order": 0.52, "charge": -0.64, "hydrogen_bonds_accepted": 0, "angle_from_the_leaving_atom": 173}]}, {"point": "saddle 3", "what": "Between the two ends of its descents, Si4–O7 breaks.", "unstable_mode_per_cm": "122i", "that_mode_mostly_changes": ["Si4–O7"], "free_energy_at_25_C_kJ_per_mol": {"ωB97M-V": 44.8, "PBE0-D3(BJ)": 52.9, "r²SCAN-D4": 48.3, "LC-ωPBE-D3(BJ)": 52.0, "ωB97M-V in C-PCM": 43.3}, "energy_without_thermal_terms_by_ωB97M-V_kJ_per_mol": -16.6, "note": "By ωB97M-V, with the thermal terms, it lies under a neighbouring minimum, and so is no barrier from that side.", "centre": "Si4", "centre's_charge": 1.84, "centre's_neighbours": [{"atoms": "Si4–O7", "group": "OH(Si), which leaves", "length_ang": 2.313, "bond_order": 0.18, "charge": -0.88, "hydrogen_bonds_accepted": 0}, {"atoms": "Si4–C3", "group": "CH₂(C)", "length_ang": 1.859, "bond_order": 0.79, "charge": -0.73, "angle_from_the_leaving_atom": 84}, {"atoms": "Si4–O5", "group": "OH", "length_ang": 1.665, "bond_order": 0.72, "charge": -0.87, "hydrogen_bonds_accepted": 1, "angle_from_the_leaving_atom": 81}, {"atoms": "Si4–O6", "group": "OH", "length_ang": 1.655, "bond_order": 0.73, "charge": -0.89, "hydrogen_bonds_accepted": 0, "angle_from_the_leaving_atom": 77}, {"atoms": "Si4–F9", "group": "F", "length_ang": 1.667, "bond_order": 0.56, "charge": -0.62, "hydrogen_bonds_accepted": 0, "angle_from_the_leaving_atom": 174}]}, {"point": "the products' complex", "molecules": "SiC₃H₉O₂F + SiH₄O + 3 H₂O", "free_energy_at_25_C_kJ_per_mol": {"ωB97M-V": 10.8, "PBE0-D3(BJ)": 8.2, "r²SCAN-D4": 7.9, "LC-ωPBE-D3(BJ)": 15.2, "ωB97M-V in C-PCM": 10.8}, "energy_without_thermal_terms_by_ωB97M-V_kJ_per_mol": -49.9, "centre": "Si4", "centre's_charge": 1.88, "centre's_neighbours": [{"atoms": "Si4–O7", "group": "OH(Si), which leaves", "length_ang": 3.894, "bond_order": 0, "charge": -0.9, "hydrogen_bonds_accepted": 1}, {"atoms": "Si4–C3", "group": "CH₂(C)", "length_ang": 1.84, "bond_order": 0.81, "charge": -0.75}, {"atoms": "Si4–O5", "group": "OH", "length_ang": 1.641, "bond_order": 0.75, "charge": -0.9, "hydrogen_bonds_accepted": 1}, {"atoms": "Si4–O6", "group": "OH", "length_ang": 1.626, "bond_order": 0.81, "charge": -0.93, "hydrogen_bonds_accepted": 0}, {"atoms": "Si4–F9", "group": "F", "length_ang": 1.632, "bond_order": 0.6, "charge": -0.6, "hydrogen_bonds_accepted": 0}]}], "barrier": {"at_25_C_kJ_per_mol": {"ωB97M-V": 64.6, "PBE0-D3(BJ)": 67.2, "r²SCAN-D4": 59.5, "LC-ωPBE-D3(BJ)": 68.7, "ωB97M-V in C-PCM": 74.1}, "range_over_the_methods_kJ_per_mol": 14.6, "that_range_as_percent_of_ωB97M-V's_barrier": 23, "by_ωB97M-V_it_runs": "from the separate reactants to saddle 1", "its_parts_by_ωB97M-V_kJ_per_mol": {"energy_in_a_vacuum": 14.4, "the_continuum": -13.3, "zero_point_energy": 9.5, "thermal_enthalpy": -1.6, "minus_T_times_entropy": 55.6}, "the_same_rise_by_the_structures'_B3LYP-D4_kJ_per_mol": 73.3}, "rates": [{"celsius": 25, "barrier_by_ωB97M-V_kJ_per_mol": 64.6, "log10_of_the_rate_per_second_with_1_mol_per_L_of_etchant": {"ωB97M-V": 1.5, "PBE0-D3(BJ)": 1.0, "r²SCAN-D4": 2.4, "LC-ωPBE-D3(BJ)": 0.8, "ωB97M-V in C-PCM": -0.2}, "log10_of_the_dilute_rate_constant_from_the_separate_reactants_by_ωB97M-V_L_per_mol_s": 1.5}, {"celsius": 80, "barrier_by_ωB97M-V_kJ_per_mol": 75.4, "log10_of_the_rate_per_second_with_1_mol_per_L_of_etchant": {"ωB97M-V": 1.7, "PBE0-D3(BJ)": 1.3, "r²SCAN-D4": 2.5, "LC-ωPBE-D3(BJ)": 1.1, "ωB97M-V in C-PCM": 0.3}}], "net_reaction": {"about": "That bond's reaction with the neutral reagent, between separate molecules in the continuum with no explicit water, each at 1 mol/L but for water, which is pure. Against eight measured equilibria, ωB97M-V's net reactions are 28 kJ/mol (109%) too favourable for the four in which HF replaces a borate's OH, and 6 (47%) off on average for the rest. Against the NBS tables (Wagman et al., J. Phys. Chem. Ref. Data 11, Suppl. 2, 1982), ωB97M-V in SMD hydrates a lone HF 14 kJ/mol (43%) too weakly, and a water 4 kJ/mol (16%) too strongly, which by itself makes the side with HF too high.", "smiles": "CCC[Si](O)(O)O[SiH3] + F >> CCC[Si](O)(O)F + O[SiH3]", "free_energy_at_25_C_kJ_per_mol": {"ωB97M-V": -32.7, "PBE0-D3(BJ)": -30.7, "r²SCAN-D4": -35.3, "LC-ωPBE-D3(BJ)": -29.3, "CCSD(T)": -30.7, "ωB97M-V in C-PCM": -29.7}, "energy_without_thermal_terms_by_ωB97M-V_kJ_per_mol": -26.5}, "other_saddles_or_held_points": {"about": "These are the structures' own B3LYP-D4 energies, with no thermal terms, above the reactants' complex. None is on the paths above.", "list": [{"between": ["intermediate 1", "an adduct"], "is_a_saddle": true, "energy_kJ_per_mol": 52.9, "changing_bonds_ang": ["O–H 1.21", "O–H 1.20"]}, {"between": ["the reactants' complex", "an adduct"], "is_a_saddle": true, "energy_kJ_per_mol": 71.5, "changing_bonds_ang": ["Si–F 2.34", "O–H 1.46", "O–H 1.05"]}, {"between": ["the reactants' complex", "intermediate 2"], "is_a_saddle": true, "energy_kJ_per_mol": 75.3, "changing_bonds_ang": ["Si–F 2.34", "O–H 1.02", "O–H 1.09", "O–H 1.38"]}]}, "starts_in_the_search": 9917, "series": ["Si(OH)₂R–OSiH₃, in which what changes is the group R on the centre", "Si(C₃H₇)(OH)₂–OSiH₃ with each etchant"], "structures_ang": {"the separate cluster": ["C 0.090 0.060 -2.946", "C -0.041 0.331 -1.447", "C -0.519 -0.899 -0.654", "Si -0.682 -0.626 1.166", "O -1.780 0.548 1.556", "O -1.095 -2.072 1.836", "O 0.709 -0.097 1.840", "Si 1.762 1.129 2.139", "H 0.811 -0.753 -3.139", "H -0.878 -0.246 -3.378", "H 0.435 0.954 -3.489", "H 0.933 0.670 -1.053", "H -0.740 1.170 -1.286", "H 0.175 -1.744 -0.810", "H -1.499 -1.239 -1.038", "H -2.683 0.461 1.216", "H -1.249 -2.122 2.792", "H 2.982 0.935 1.318", "H 1.143 2.434 1.801", "H 2.125 1.107 3.575"], "the reactants' complex": ["C -2.299 -2.247 1.708", "C -1.059 -1.921 2.541", "C -0.572 -0.464 2.412", "Si -0.062 0.089 0.720", "O 0.964 1.385 0.773", "O -1.387 0.477 -0.174", "O 0.805 -1.102 -0.002", "Si 0.957 -2.229 -1.183", "F -0.867 2.114 -2.284", "O 1.149 1.292 -3.180", "O 0.023 3.700 -0.214", "O 2.861 1.178 -1.207", "H -2.100 -2.159 0.627", "H -2.644 -3.277 1.895", "H -3.130 -1.564 1.947", "H -0.239 -2.604 2.257", "H -1.272 -2.131 3.603", "H -1.350 0.232 2.775", "H 0.301 -0.307 3.070", "H 0.602 2.277 0.518", "H -1.264 1.024 -0.980", "H 0.182 -3.443 -0.830", "H 0.461 -1.695 -2.476", "H 2.390 -2.581 -1.313", "H 0.078 1.718 -2.716", "H 1.019 0.384 -3.502", "H 1.837 1.239 -2.438", "H -0.381 3.291 -1.009", "H -0.716 4.105 0.266", "H 2.272 1.267 -0.418", "H 3.441 1.954 -1.188"], "saddle 1": ["C 0.589 -2.503 -1.279", "C -0.123 -1.271 -0.718", "C 0.564 -0.685 0.528", "Si -0.457 0.611 1.403", "O -1.515 1.528 0.468", "O 0.094 1.251 2.840", "O -1.663 -0.373 2.095", "Si -1.879 -1.242 3.459", "F 0.931 2.051 0.643", "O 1.242 2.273 -1.719", "O -1.277 1.993 -2.204", "O 2.685 0.241 -2.519", "H 1.635 -2.275 -1.544", "H 0.088 -2.883 -2.185", "H 0.608 -3.319 -0.537", "H -1.167 -1.538 -0.477", "H -0.186 -0.495 -1.499", "H 1.565 -0.311 0.265", "H 0.717 -1.495 1.266", "H -2.437 1.273 0.632", "H 0.801 1.899 2.710", "H -2.244 -0.374 4.610", "H -0.651 -2.000 3.820", "H -2.984 -2.208 3.234", "H 1.142 2.172 -0.652", "H -1.452 1.840 -1.239", "H 1.774 1.481 -2.056", "H 0.286 2.183 -2.058", "H -1.726 2.825 -2.421", "H 2.841 -0.311 -1.735", "H 2.199 -0.338 -3.129"], "intermediate 1": ["C -2.374 -0.639 1.852", "C -1.126 -1.162 1.137", "C -1.089 -0.844 -0.368", "Si -0.945 0.963 -0.888", "O -0.011 1.291 -2.276", "O -1.642 2.247 -0.046", "O 0.552 1.224 0.119", "Si 0.792 2.279 1.361", "F -2.378 0.889 -1.920", "O 2.247 -0.051 -2.868", "O 2.471 -0.319 -0.333", "O 1.964 -2.739 0.485", "H -2.428 0.461 1.813", "H -3.292 -1.032 1.383", "H -2.386 -0.937 2.913", "H -0.226 -0.757 1.629", "H -1.078 -2.258 1.274", "H -1.970 -1.294 -0.854", "H -0.211 -1.343 -0.816", "H -0.561 1.302 -3.073", "H -2.543 2.452 -0.332", "H 0.740 3.698 0.930", "H -0.158 2.075 2.482", "H 2.162 2.009 1.873", "H 1.653 0.306 -0.103", "H 2.011 -0.858 -3.350", "H 1.392 0.444 -2.738", "H 2.267 -1.257 -0.007", "H 2.489 -0.327 -1.357", "H 2.588 -3.045 1.164", "H 1.092 -2.775 0.913"], "saddle 2": ["C -2.527 -0.760 1.766", "C -1.192 -1.200 1.162", "C -1.058 -0.904 -0.343", "Si -0.984 0.900 -0.864", "O -0.102 1.251 -2.268", "O -1.571 2.168 0.069", "O 0.614 1.159 0.098", "Si 0.871 2.242 1.334", "F -2.464 0.859 -1.782", "O 2.085 -0.197 -3.005", "O 2.469 -0.302 -0.403", "O 2.005 -2.724 0.607", "H -2.663 0.331 1.693", "H -3.373 -1.236 1.242", "H -2.596 -1.034 2.831", "H -0.364 -0.721 1.712", "H -1.073 -2.287 1.326", "H -1.879 -1.401 -0.884", "H -0.126 -1.364 -0.717", "H -0.673 1.284 -3.051", "H -2.486 2.416 -0.127", "H -0.032 2.010 2.482", "H 2.266 1.992 1.782", "H 0.775 3.648 0.879", "H 1.544 0.401 -0.144", "H 1.297 0.376 -2.824", "H 2.714 0.369 -3.478", "H 2.299 -1.217 -0.035", "H 2.459 -0.366 -1.404", "H 2.630 -2.964 1.310", "H 1.135 -2.730 1.037"], "intermediate 2": ["C 1.506 1.842 3.202", "C 0.632 1.880 1.947", "C 1.338 1.310 0.704", "Si 0.291 1.305 -0.840", "O 0.705 0.237 -2.068", "O -1.238 1.975 -0.841", "O -0.724 -0.258 -0.093", "Si -2.388 -0.410 0.077", "F 1.006 2.647 -1.611", "O -0.141 -3.905 -1.466", "O 0.642 -2.317 0.562", "O -0.727 -1.832 -3.132", "H 0.979 2.259 4.076", "H 2.432 2.424 3.058", "H 1.800 0.808 3.446", "H 0.319 2.920 1.750", "H -0.299 1.317 2.134", "H 1.665 0.276 0.913", "H 2.255 1.890 0.505", "H 1.247 0.637 -2.765", "H -1.300 2.856 -1.238", "H -2.593 -1.786 0.589", "H -2.907 0.564 1.059", "H -3.064 -0.266 -1.229", "H -0.257 -1.059 -2.733", "H -0.956 -4.374 -1.231", "H 0.416 -2.970 -0.156", "H 1.592 -2.145 0.474", "H -0.149 -1.065 0.176", "H -1.659 -1.572 -3.173", "H -0.424 -3.191 -2.094"], "saddle 3": ["C 0.625 2.929 2.469", "C 0.803 1.415 2.344", "C 1.495 0.973 1.040", "Si 0.556 1.296 -0.531", "O 0.913 0.300 -1.817", "O -1.000 1.854 -0.470", "O -0.639 -0.580 0.104", "Si -2.289 -0.669 0.257", "F 1.291 2.681 -1.098", "O -0.038 -3.853 -2.051", "O 0.735 -2.802 0.325", "O -0.701 -1.461 -3.190", "H 0.166 3.198 3.434", "H -0.022 3.331 1.673", "H 1.596 3.448 2.402", "H -0.178 0.918 2.427", "H 1.399 1.052 3.200", "H 1.721 -0.104 1.082", "H 2.467 1.490 0.948", "H 1.471 0.708 -2.498", "H -1.128 2.773 -0.751", "H -2.624 -2.068 0.629", "H -2.765 0.241 1.322", "H -2.962 -0.343 -1.022", "H -0.187 -0.806 -2.660", "H -0.830 -4.403 -1.947", "H 0.510 -3.255 -0.531", "H 1.688 -2.631 0.284", "H -0.094 -1.419 0.209", "H -1.627 -1.194 -3.095", "H -0.352 -3.022 -2.490"], "the products' complex": ["C -0.323 3.980 0.858", "C -0.701 2.520 1.107", "C 0.518 1.634 1.425", "Si 0.143 -0.148 1.685", "O -0.756 -0.726 0.440", "O 1.493 -1.018 1.940", "O -0.519 -0.048 -2.151", "Si 0.408 1.218 -2.686", "F -0.790 -0.302 3.015", "O -0.428 -2.743 -2.780", "O 1.372 -3.638 1.424", "O -0.845 -3.314 -0.170", "H -1.211 4.593 0.633", "H 0.372 4.065 0.006", "H 0.176 4.416 1.740", "H -1.427 2.462 1.937", "H -1.225 2.123 0.221", "H 1.258 1.701 0.608", "H 1.036 2.009 2.327", "H -0.856 -1.710 0.294", "H 1.480 -2.007 1.799", "H -0.242 2.519 -2.390", "H 0.537 1.043 -4.150", "H 1.749 1.200 -2.050", "H -0.403 -1.763 -2.670", "H 1.152 -4.174 2.201", "H 0.459 -2.985 -3.088", "H -0.621 -0.203 -1.175", "H 0.566 -3.663 0.854", "H -1.666 -3.817 -0.055", "H -0.705 -3.223 -1.151"]}, "run_times": ["search by a learned potential (OrbMol-v2) plus a model of solvation (31 atoms): 956 s on 32 vCPUs (AMD EPYC).", "convergence of saddles, with the descents to their ends, by B3LYP-D4 in C-PCM water, in PySCF, 6 runs (31 atoms): 302 to 1,114 s each on 8 vCPUs (AMD EPYC, Intel Xeon).", "relaxation of the lowest candidates by B3LYP-D4 in C-PCM water, in PySCF, 5 runs (20 to 31 atoms): 181 to 529 s each on 8 vCPUs (AMD EPYC).", "vibrations by B3LYP-D4 in C-PCM water, in PySCF, 7 runs (31 atoms): 532 to 822 s each on 32 vCPUs (AMD EPYC, Intel Xeon).", "def2-TZVPD single points in PySCF, in four functionals in SMD water, and in ωB97M-V also in C-PCM and a vacuum, 11 runs (31 atoms): 598 to 778 s each on 8 vCPUs (AMD EPYC, Intel Xeon).", "search by a learned potential (OrbMol-v2) plus a model of solvation, 3 runs (11 to 20 atoms): 47 to 246 s each on 16 vCPUs (AMD EPYC).", "vibrations by B3LYP-D4 in C-PCM water, in PySCF, 2 runs (16 to 20 atoms): 119 to 298 s each on 16 vCPUs (AMD EPYC, Intel Xeon).", "relaxation of the lowest candidates by B3LYP-D4 in C-PCM water, in PySCF, 4 runs (2 to 16 atoms): 12 to 178 s each on 4 vCPUs (AMD EPYC).", "vibrations by B3LYP-D4 in C-PCM water, in PySCF, 3 runs (2 to 11 atoms): 7 to 113 s each on 4 vCPUs (AMD EPYC).", "search by a learned potential (OrbMol-v2) plus a model of solvation, 2 runs (2 to 6 atoms): 11 to 18 s each on 4 vCPUs (AMD EPYC).", "def2-TZVPD single points in PySCF, in four functionals in SMD water, and in ωB97M-V also in C-PCM and a vacuum, 5 runs (2 to 20 atoms): 11 to 301 s each on 4 vCPUs (AMD EPYC, Intel Xeon)."]}